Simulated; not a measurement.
{"formula": "CaIn2HfO6", "space_group": "R3", "property": "effective masses", "method": {"name": "r²SCAN without spin–orbit coupling or phonons, as the bare bands' conductivity masses, averaged over each edge's carriers at 300 K", "program": "The DFT code and BoltzTraP2 26.3.1", "known_error": "We have no test on bands as narrow as its holes', whose masses depend strongly on the functional, and whose real carriers often hop as small polarons, while in our tests the electrons' masses of 12 semiconductors were 8% off HSE06's."}, "notes": ["A carrier's mass is the harmonic mean over directions.", "The distance to the next band is the least at one k-point, among the states within 0.1 eV of the edge.", "Coordinates of k are in the reciprocal axes of the conventional cell.", "The remaining notes are on the crystal's structure and ground state.", "The gap in r²SCAN is typically 20 to 30% too narrow, by our tests."], "caution": "Some of these results are doubtful; see the notes after them.", "values": {"electron_mass_mₑ": 0.38, "electron_masses_by_direction_mₑ": {"in the ab plane": 0.39, "along c": 0.36}, "electron_density_of_states_mass_mₑ": 0.37, "effective_density_of_conduction_states_at_300_K_per_cm3": 5.7e+18, "conduction_bottom_at": "Γ", "distance_to_the_next_conduction_band_eV": 2.56, "hole_mass_mₑ": 5.5, "hole_masses_by_direction_mₑ": {"in the ab plane": 5.3, "along c": 5.9}, "hole_density_of_states_mass_mₑ": 19, "effective_density_of_valence_states_at_300_K_per_cm3": 2.1e+21, "valence_top_at": "near k = (0.61, −0.28, 0.22)", "distance_to_the_next_valence_band_eV": 0.0}, "structure": {"cell": {"a": 5.548, "c": 14.742}, "sites": [["Ca", "3a", 0, 0, 0], ["In", "3a", 0, 0, 0.2171], ["In", "3a", 0, 0, 0.7197], ["Hf", "3a", 0, 0, 0.5096], ["O", "9b", 0.0146, 0.3564, 0.7832], ["O", "9b", 0.0657, 0.6916, 0.2761]], "relaxed_in": "r²SCAN", "starting_structure": "a calculated one from the Alexandria database"}, "ground_state": {"method": "r²SCAN", "program": "dft", "energy_above_hull_meV_per_atom": 67, "magnetic_order": "none"}, "notes_on_the_results": {"notes": ["HSE06 puts the valence top near k = (0.09, −0.04, 0.55), so the holes' masses may differ from these."]}, "run_times": {"this_property": ["r²SCAN single point with band energies, 2 runs (10 atoms, 4×4×4 k-mesh): 7 s (bands at 1 k-point) and 18 s (bands at 74 k-points) on 4 vCPUs (AMD EPYC).", "r²SCAN single point with band energies, 4 runs (10 atoms, 4×4×4 k-mesh): from 12 s (bands at 264 k-points) to 20 s (bands at 320 k-points) on 16 vCPUs (AMD EPYC), summing to 61 s.", "BoltzTraP2, band interpolation and Boltzmann transport (10 atoms, 6 bands, 600 irreducible k-points): 10 s on 4 vCPUs (AMD EPYC).", "Together these used 19 vCPU-minutes."]}}